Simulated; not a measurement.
{"material": "Al0.83Sc0.17N with Y on 16.7% of the cation sites, stress-free", "series": ["Wurtzites with 8 Y on cation sites, in a cell of 48 formula units, stress-free: the host changes", "Al0.83Sc0.17N with 8 X on cation sites, in a cell of 48 formula units, stress-free: the element X changes", "Al0.83Sc0.17N with n Y on cation sites, in a cell of 48 formula units, stress-free: the number n changes"], "method": "Plane-wave PAW DFT in our DFT code, with static nuclei, in a neutral periodic cell of 48 formula units, Al32Sc8Y8N48. Structures were searched with the learned potential PET-MAD, which also proposed the steps, and relaxed on r²SCAN+rVV10's forces at the k-point (¼, ¼, ¼). Values in r²SCAN, PBEsol and LDA are each relaxed again in that functional, on its own lattice, and HSE06's are single points on the r²SCAN+rVV10 structures. Energies, gaps and charges are taken on four k-points that include Γ, after a search for lower electronic states, which also tries spin in the main method, and in the others if the gap is narrow. A gap is between the last filled and the first empty level there, a defect's included. The smooth cutoff is centred at 570 eV, or 510 eV in HSE06. The cell's size and c/a are free, and it keeps its hexagonal or cubic shape. The cations are in one fixed quasi-random arrangement. Coordinations are Hoppe's effective ones, with their weighted bond lengths. The layered structure is the wurtzite's own cell, relaxed with each column's mean buckling held at zero, so it needn't be a minimum. Rock salt and zinc blende have a quasi-random arrangement of their own. Two cells' levels are lined up by the mean electrostatic potential at their N atoms. There is no vibrational, surface or interface energy.", "known_errors": ["The checks against measurements give mean differences, for r²SCAN+rVV10 unless another method is named. Our marks were set beforehand. A value's is in brackets, and changes between compositions or stresses have to be within 50% of their size, with 80% going the right way.", "The lattice constant a, against AlScN and GaScN films: 0.8% off on 13 values (mark 1%); the changes are 31% off; 9 of 9 go the right way. This met our marks.", "The ratio c/a, against AlScN, AlBN, GaScN and ZnMgO films: 0.9% off on 20 values (mark 1.5%); the changes are 33% off; 12 of 12 go the right way. This met our marks.", "The HSE06 gap, against AlScN, AlBN, AlYN and ZnMgO films: 12% off on 13 values (mark 10%); the changes are 39% off; 7 of 8 go the right way. This missed our marks.", "The dopant's share past which rock salt is lower than wurtzite, against where it first appears in films: 33% off on 4 values (mark 25%). This missed our marks. It's 49% against 35 to 40% in AlScN, 37% against 58% in ZnMgO, and 19% against 30% in AlCrN.", "Other dopants weren't checked, nor the effects of vacancies or strain.", "VASP's r²SCAN+rVV10 differs by 1% on 7 energies (of 339 meV per formula unit on average).", "In undoped crystals, on 33 energies (of 350 meV per formula unit on average), the differences from the RPA are 3% for r²SCAN+rVV10, 5% for r²SCAN, 9% for PBEsol, 6% for LDA and 4% for HSE06.", "A doped cell's stress-free phases are searched twice, the second time harder. So a lower form may remain.", "Another quasi-random arrangement of the dopants changed 36 energies between phases by 5% on average, and 27 meV per formula unit at most."], "energy_over_the_wurtzite_phase_meV_per_formula_unit": {"layered hexagonal (held flat)": {"r²SCAN+rVV10": 149.5, "r²SCAN": 158.5, "PBEsol": 109.4, "LDA": 106.2, "HSE06": 143.8, "methods_agree_on_the_sign": "yes"}, "rock salt": {"r²SCAN+rVV10": 206.6, "r²SCAN": 249.5, "PBEsol": 126.1, "LDA": 111.6, "HSE06": 214.3, "methods_agree_on_the_sign": "yes"}, "zinc blende": {"r²SCAN+rVV10": 108.7, "r²SCAN": 107.6, "PBEsol": 102.1, "LDA": 105.1, "HSE06": 112.8, "methods_agree_on_the_sign": "yes"}}, "lowest_of_these": {"r²SCAN+rVV10": "wurtzite", "r²SCAN": "wurtzite", "PBEsol": "wurtzite", "LDA": "wurtzite", "HSE06": "wurtzite"}, "changes": {"from": "AlN with Sc on 16.7% of the cation sites, stress-free", "the layered hexagonal (held flat) phase's energy over the wurtzite phase's, in meV per formula unit": {"r²SCAN+rVV10": 6.8, "r²SCAN": 5.2, "PBEsol": 4.1, "LDA": 8.2, "HSE06": 3.2, "methods_agree_on_the_sign": "yes"}, "the rock salt phase's energy over the wurtzite phase's, in meV per formula unit": {"r²SCAN+rVV10": 0.2, "r²SCAN": -0.6, "PBEsol": 7.7, "LDA": 12.0, "HSE06": 10.0, "methods_agree_on_the_sign": "too close to tell"}, "the zinc blende phase's energy over the wurtzite phase's, in meV per formula unit": {"r²SCAN+rVV10": 32.6, "r²SCAN": 31.8, "PBEsol": 31.4, "LDA": 32.5, "HSE06": 32.5, "methods_agree_on_the_sign": "yes"}, "the wurtzite phase's gap, in eV": {"r²SCAN+rVV10": -0.8, "r²SCAN": -0.79, "PBEsol": -0.76, "LDA": -0.72, "HSE06": -0.91, "methods_agree_on_the_sign": "yes"}, "the wurtzite phase's last filled and first empty levels, in eV": {"HSE06": [0.23, -0.68]}}, "phases": {"wurtzite": {"search": "PET-MAD relaxed 51 starts, of which 51 kept this phase, and r²SCAN+rVV10 refined 2.", "r²SCAN+rVV10": {"a_A": 3.307, "c_A": 5.078, "c_over_a": 1.535, "mean_u": 0.3943, "least_and_most_buckling_of_a_column_A": [0.28, 0.68], "volume_per_cation_site_A3": 24.05, "by_element": {"Al": {"coordination": 3.9, "bond_A": 1.915, "bader_charge_e": 2.49}, "Y": {"coordination": 4.0, "bond_A": 2.211, "bader_charge_e": 1.96}, "Sc": {"coordination": 4.0, "bond_A": 2.09, "bader_charge_e": 1.89}, "N": {"coordination": 3.6, "bond_A": 1.956, "bader_charge_e": -2.3}}}, "r²SCAN": {"a_A": 3.311, "c_A": 5.092}, "PBEsol": {"a_A": 3.312, "c_A": 5.06}, "LDA": {"a_A": 3.288, "c_A": 5.012}, "gap_eV": {"r²SCAN+rVV10": 3.46, "r²SCAN": 3.49, "PBEsol": 2.98, "LDA": 3.01, "HSE06": 4.25}}, "layered hexagonal (held flat)": {"r²SCAN+rVV10": {"a_A": 3.472, "c_A": 4.42, "c_over_a": 1.273, "mean_u": 0.5, "least_and_most_buckling_of_a_column_A": [0.0, 0.0], "volume_per_cation_site_A3": 23.08, "by_element": {"Al": {"coordination": 4.2, "bond_A": 1.973, "bader_charge_e": 2.5}, "Y": {"coordination": 4.8, "bond_A": 2.234, "bader_charge_e": 1.96}, "Sc": {"coordination": 4.7, "bond_A": 2.114, "bader_charge_e": 1.89}, "N": {"coordination": 4.2, "bond_A": 2.02, "bader_charge_e": -2.31}}}, "r²SCAN": {"a_A": 3.477, "c_A": 4.43}, "PBEsol": {"a_A": 3.479, "c_A": 4.399}, "LDA": {"a_A": 3.452, "c_A": 4.36}, "gap_eV": {"r²SCAN+rVV10": 1.91, "r²SCAN": 1.94, "PBEsol": 1.49, "LDA": 1.43, "HSE06": 2.66}, "last_filled_and_first_empty_levels'_shifts_from_the_wurtzite_phase_eV": {"HSE06": [1.13, -0.47]}}, "rock salt": {"search": "PET-MAD relaxed 51 starts, of which 51 kept this phase, and r²SCAN+rVV10 refined 2.", "r²SCAN+rVV10": {"a_A": 4.307, "volume_per_cation_site_A3": 19.98, "by_element": {"Al": {"coordination": 5.5, "bond_A": 2.067, "bader_charge_e": 2.51}, "Sc": {"coordination": 5.8, "bond_A": 2.192, "bader_charge_e": 1.89}, "Y": {"coordination": 5.8, "bond_A": 2.287, "bader_charge_e": 1.97}, "N": {"coordination": 5.4, "bond_A": 2.11, "bader_charge_e": -2.32}}}, "r²SCAN": {"a_A": 4.315}, "PBEsol": {"a_A": 4.303}, "LDA": {"a_A": 4.268}, "gap_eV": {"r²SCAN+rVV10": 1.56, "r²SCAN": 1.59, "PBEsol": 1.1, "LDA": 1.03, "HSE06": 2.29}, "last_filled_and_first_empty_levels'_shifts_from_the_wurtzite_phase_eV": {"HSE06": [0.98, -0.99]}}, "zinc blende": {"search": "PET-MAD relaxed 51 starts, of which 51 kept this phase, and r²SCAN+rVV10 refined 2.", "r²SCAN+rVV10": {"a_A": 4.593, "volume_per_cation_site_A3": 24.22, "by_element": {"Al": {"coordination": 4.0, "bond_A": 1.919, "bader_charge_e": 2.48}, "Sc": {"coordination": 4.0, "bond_A": 2.075, "bader_charge_e": 1.85}, "Y": {"coordination": 4.0, "bond_A": 2.209, "bader_charge_e": 1.94}, "N": {"coordination": 3.7, "bond_A": 1.963, "bader_charge_e": -2.28}}}, "r²SCAN": {"a_A": 4.6}, "PBEsol": {"a_A": 4.594}, "LDA": {"a_A": 4.557}, "gap_eV": {"r²SCAN+rVV10": 3.04, "r²SCAN": 3.07, "PBEsol": 2.61, "LDA": 2.6, "HSE06": 3.81}, "last_filled_and_first_empty_levels'_shifts_from_the_wurtzite_phase_eV": {"HSE06": [-0.06, -0.5]}}}, "r²SCAN+rVV10_structure_of_the_wurtzite_phase": {"cell_A": [[9.922, 0.0, 0.0], [0.0, 11.457, 0.0], [0.0, 0.0, 10.155]], "fractional_positions": {"Al": "0.0073 0.0001 0.0046; 0.1677 0.2431 0.0109; 0.9959 0.1584 0.2473; 0.1675 0.4080 0.2478; 0.9972 0.0017 0.5002; 0.0019 0.1523 0.7551; 0.0071 0.4900 0.0102; 0.1699 0.7599 0.9985; 0.1649 0.9274 0.2505; 0.0084 0.5101 0.5030; 0.1629 0.7589 0.5054; 0.0037 0.6802 0.7619; 0.1631 0.9226 0.7533; 0.3255 0.9987 0.0051; 0.4920 0.2483 0.0017; 0.3439 0.1633 0.2445; 0.5004 0.4037 0.2592; 0.5093 0.2454 0.4956; 0.3318 0.1547 0.7583; 0.3297 0.4927 0.0186; 0.4923 0.7584 0.0075; 0.4996 0.9245 0.2461; 0.4898 0.7546 0.4987; 0.4884 0.9230 0.7627; 0.8424 0.2442 0.0023; 0.6668 0.1693 0.2433; 0.8342 0.2426 0.4988; 0.6666 0.1611 0.7594; 0.8331 0.7614 0.0072; 0.8335 0.9316 0.2457; 0.6610 0.4925 0.5032; 0.8446 0.9216 0.7658", "Y": "0.1714 0.2406 0.4847; 0.1716 0.4159 0.7567; 0.0066 0.6700 0.2298; 0.6662 0.0126 0.5069; 0.8450 0.4046 0.7303; 0.6632 0.4905 0.9940; 0.8368 0.7524 0.4941; 0.6606 0.6784 0.7458", "Sc": "0.3355 0.9915 0.4950; 0.4906 0.4006 0.7354; 0.3317 0.6775 0.2394; 0.3350 0.5101 0.4777; 0.3274 0.6762 0.7478; 0.6644 0.0023 0.9863; 0.8357 0.4023 0.2594; 0.6559 0.6701 0.2443", "N": "0.0035 0.0023 0.1900; 0.1691 0.2403 0.2058; 0.9806 0.1566 0.4329; 0.1554 0.4255 0.4378; 0.0009 0.9979 0.6930; 0.1662 0.2265 0.7052; 0.0041 0.1615 0.9463; 0.1701 0.4103 0.9755; 0.0085 0.4808 0.1933; 0.1773 0.7786 0.1795; 0.0225 0.6635 0.4455; 0.1509 0.9177 0.4393; 0.0082 0.5300 0.6893; 0.1545 0.7660 0.6970; 0.0021 0.6665 0.9611; 0.1656 0.9206 0.9417; 0.3321 0.0039 0.1951; 0.5014 0.2478 0.1882; 0.3656 0.1595 0.4280; 0.5082 0.4044 0.4495; 0.3289 0.9988 0.7038; 0.5010 0.2201 0.6848; 0.3317 0.1615 0.9502; 0.4688 0.4037 0.9420; 0.3368 0.4864 0.2109; 0.4965 0.7693 0.1893; 0.3252 0.6899 0.4481; 0.5021 0.9043 0.4297; 0.3414 0.5099 0.6791; 0.4844 0.7772 0.6837; 0.3317 0.6619 0.9650; 0.4784 0.9137 0.9477; 0.6630 0.0076 0.1997; 0.8361 0.2316 0.1864; 0.6726 0.1926 0.4268; 0.8402 0.4169 0.4738; 0.6663 0.9941 0.7393; 0.8332 0.2126 0.6837; 0.6661 0.1871 0.9432; 0.8594 0.4032 0.9530; 0.6574 0.4879 0.2110; 0.8219 0.7719 0.1977; 0.6400 0.6538 0.4600; 0.8458 0.9315 0.4303; 0.6578 0.4914 0.6964; 0.8522 0.7669 0.7130; 0.6635 0.6872 0.9692; 0.8517 0.9183 0.9517"}}, "run_times": ["one phase's search with PET-MAD, and its r²SCAN+rVV10 relaxations in our DFT code (96 atoms): 176 s on 4 vCPUs (AMD EPYC).", "one phase's search with PET-MAD, and its r²SCAN+rVV10 relaxations in our DFT code, 5 runs (96 atoms): 145 to 287 s each on 8 vCPUs (AMD EPYC).", "one route's r²SCAN+rVV10 relaxations and elastic bands in our DFT code, with starts and steps from PET-MAD (96 atoms): 744 s on 8 vCPUs (AMD EPYC).", "r²SCAN+rVV10 single points in our DFT code, with a search for lower electronic states and Bader charges (96 atoms): 339 s on 16 vCPUs (AMD EPYC).", "the phases, bands and saddle relaxed again in r²SCAN, in our DFT code, with steps from PET-MAD (96 atoms): 658 s on 8 vCPUs (AMD EPYC).", "r²SCAN single points in our DFT code, with a search for lower electronic states (96 atoms): 160 s on 16 vCPUs (AMD EPYC).", "the phases, bands and saddle relaxed again in PBEsol, in our DFT code, with steps from PET-MAD (96 atoms): 585 s on 8 vCPUs (AMD EPYC).", "PBEsol single points in our DFT code, with a search for lower electronic states (96 atoms): 55 s on 16 vCPUs (AMD EPYC).", "the phases, bands and saddle relaxed again in LDA, in our DFT code, with steps from PET-MAD (96 atoms): 427 s on 8 vCPUs (AMD EPYC).", "LDA single points in our DFT code, with a search for lower electronic states (96 atoms): 47 s on 16 vCPUs (AMD EPYC).", "HSE06 single points in our DFT code, with a search for lower electronic states (96 atoms): 35 s on one H200."]}